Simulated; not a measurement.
{"formula": "Mg2MnN2", "space_group": "C2/m", "property": "refractive index and optical absorption", "method": {"name": "r²SCAN by independent particles, moved to HSE06's gap, without excitons, local fields, phonons or spin–orbit coupling", "program": "dft", "known_error": "We have no test on magnets, and in our tests on 54 other crystals with direct gaps over 1.2 eV, it missed the refractive index measured below the gap by 3% on average."}, "notes": ["In a magnet one shift for all transitions is crude, and those within an ion's own shell, which colour many such crystals, are missing.", "HSE06 can hold up moments and open a false gap in a compound that is really a metal, as many with one d electron or a mixed valence are.", "The onsets share the error of HSE06's gap. In our tests on 44 magnetic insulators of 3d metals, HSE06 missed the measured gap, mostly an edge of absorption, by 0.7 eV on average, and was usually too wide.", "Coordinates of k are in the reciprocal axes of the conventional cell.", "The remaining notes are on the crystal's structure and ground state.", "r²SCAN can choose the wrong magnetic order, or give one to a crystal that really has none."], "caution": "Some of these results are doubtful; see the notes after them.", "values": {"refractive_index_at_long_wavelengths": 3.27, "electronic_permittivity": 10.7, "refractive_index_at_589_nm": 2.54, "refractive_index_at_589_nm_by_polarisation": {"along b": 1.88, "at 31° from c": 2.32, "at 54° from a": 3.41}, "birefringence_at_long_wavelengths": 0.632, "birefringence_at_589_nm": 1.528, "abbe_number": null, "onset_of_direct_absorption_at_1_per_μm_eV": 1.22, "onset_above_band_gap_eV": 0.55, "onset_of_direct_absorption_at_10_per_μm_eV": 1.63, "direct_absorption_at_589_nm_per_μm": 38, "efficiency_of_an_ideal_solar_cell_0.5_μm_thick_by_direct_absorption_percent": 13.7}, "structure": {"cell": {"a": 9.769, "b": 4.241, "c": 6.203, "beta": 112.93}, "sites": [["Mg", "4i", 0.0114, 0, 0.2287], ["Mg", "4i", 0.3319, 0, 0.9286], ["Mn", "4i", 0.3487, 0, 0.4002], ["N", "4i", 0.1791, 0, 0.1064], ["N", "4i", 0.4972, 0, 0.7206]], "relaxed_in": "r²SCAN", "starting_structure": "a calculated one from the Materials Project"}, "ground_state": {"method": "r²SCAN", "program": "dft", "energy_above_hull_meV_per_atom": 64, "magnetic_order": "antiferromagnetic"}, "notes_on_the_results": {"notes": ["Every transition is moved up by 0.56 eV, which makes the least direct gap 1.21 eV, as in HSE06. The band gap in HSE06 is 0.67 eV, and without phonons nothing is absorbed between the two.", "The transition across r²SCAN's least direct gap, at the zone-boundary point k = (0, 0, 0.5), is weak: its Kane energy 2|p|²/m is 0.54 eV, as a mean over polarisations. No transition at that point up to 3.0 eV higher has a mean Kane energy of 1 eV.", "Some polarisation reaches 1 per μm at 1.21 eV, and at 1.62 eV all of them do, a spread of 0.41 eV. The first polarisation lies at 17° from c and the last at 48° from a, 81° apart.", "Up to 8 eV, the mean ε₂, smoothed by 0.1 eV, has peaks of 22 at 1.8 eV, 8.4 at 2.6 eV and 8.3 at 4.5 eV.", "Light of 589 nm lies above the direct gap, so the index there is the real part of a complex one, which we haven't tested and which can change fast with the wavelength. The mean index rises by 0.2976 from 656 to 486 nm, for an Abbe number of 5.1, which doesn't count, since the crystal absorbs at or near those wavelengths.", "The mean indices, the absorption, its onsets and the efficiency are from n and k averaged over the three principal polarisations, whose permittivities are the eigenvalues of the complex tensor. The electronic permittivity is the mean of those eigenvalues in the static limit, and so needn't be the mean index squared. At 589 nm the three polarisations have indices of 1.88, 2.32 and 3.41, and coefficients 4πk/λ of 74, 27 and 12 per μm. The onsets that are given for single polarisations are for linear ones, which needn't be these. Where the polarisations differ much, a real film or powder can be far from their mean, depending on its grains' size and orientation. Strong transitions at lower photon energies push at least one polarisation's ε₁ near or below zero there. Local fields and those transitions' lifetimes would move and weaken that resonance, so the values at this wavelength are only rough.", "Sunlight (AM1.5G) offers 61.1 mA/cm² above the band gap of 0.67 eV, of which a film 500 nm thick on a mirror, with no reflection at its front, absorbs 38.6 by direct transitions. With only the radiative loss of a perfect absorber with that gap, a film's efficiency would be 13.7%. With so indirect a gap a real film also absorbs with a phonon's help, as silicon does, and could be far more efficient.", "The remaining notes are on the crystal's structure and ground state.", "Without a U, the gap in r²SCAN of a compound with moments on an open d shell can be several times too narrow."]}, "run_times": {"this_property": ["HSE06 single point with band energies, 2 runs (10 atoms, 60 k-points, bands at 4 k-points, spin-polarised): 35 to 43 s each on 16 vCPUs (AMD EPYC).", "PBEsol+U single point, 2 runs (10 atoms, 30 k-points, spin-polarised): 6 to 7 s each on 4 vCPUs (AMD EPYC).", "PBEsol+U search for the lowest filling of the orbitals (10 atoms, 30 k-points, spin-polarised, light settings): 6 s on 4 vCPUs (AMD EPYC).", "r²SCAN single point with independent-particle optics (10 atoms, 324 k-points, 162-point k-mesh for the optics, 83 bands, k·p interpolation between the k-points, spin-polarised): 38 s on 16 vCPUs (AMD EPYC).", "r²SCAN single point with independent-particle optics (10 atoms, 324 k-points, 1 k-point for the optics, 24 empty bands, spin-polarised): 55 s on 16 vCPUs (AMD EPYC).", "Together these used 47 vCPU-minutes."]}}